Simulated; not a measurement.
{"formula": "Zr3Zn3N", "space_group": "Fd-3m", "property": "shifts of the vibrations at Γ with pressure", "method": {"name": "harmonic modes at Γ, from force constants by perturbation theory in r²SCAN, in cells with 2% less and more volume, with the shape and atoms relaxed", "program": "The DFT code, with our own scripts for the modes and their slopes", "known_error": "In our only test on a metal, Sb, the slope was nearly twice the measured one, while in 14 insulators without moments, half of 62 measured slopes, all under 10 cm⁻¹ per GPa, were met within 0.4."}, "notes": ["A Grüneisen parameter is −d ln ν/d ln V, and a slope is that times the frequency over the bulk modulus, both at zero pressure and 0 K.", "In our tests, two codes' Grüneisen parameters differed by up to 0.15 for lines above 170 cm⁻¹, and mostly by up to 0.4 for those from 90 to 150, and none under 90 was compared. For a line near 90 cm⁻¹ that pressure softens fast, they were −5.9 and −4.4.", "The k-points can move a metal's low modes far: in our tests a denser mesh raised one by half in one metal, and made a large imaginary one real in another."], "caution": "Some of these results are doubtful; see the notes after them.", "structure": {"origin_choice": 2, "cell": {"a": 12.081}, "sites": [["Zr", "48f", 0.4377, 0.125, 0.125], ["Zn", "16c", 0, 0, 0], ["Zn", "32e", 0.2051, 0.2051, 0.2051], ["N", "16d", 0.5, 0.5, 0.5]], "relaxed_in": "r²SCAN", "starting_structure": "a calculated one from the Materials Project"}, "values": {"highest_mode_slope_cm-1_per_GPa": 5.5, "highest_mode_gruneisen_parameter": 1.43, "least_gruneisen_parameter_of_modes_from_50_cm-1": 1.0, "modes": [{"frequency_cm-1": 104, "symmetry": "Eu", "allowed_in": "neither Raman nor infrared", "gruneisen_parameter": 1.3, "slope_cm-1_per_GPa": 0.9, "kinetic_energy_and_motion": "Zr 50%, Zn 49%"}, {"frequency_cm-1": 107, "symmetry": "T2u", "allowed_in": "neither Raman nor infrared", "gruneisen_parameter": 2.5, "slope_cm-1_per_GPa": 1.9, "kinetic_energy_and_motion": "Zn 96%"}, {"frequency_cm-1": 109, "symmetry": "Eg", "allowed_in": "Raman", "gruneisen_parameter": 2.0, "slope_cm-1_per_GPa": 1.6, "kinetic_energy_and_motion": "Zr 95%"}, {"frequency_cm-1": 120, "symmetry": "T1u", "allowed_in": "infrared", "gruneisen_parameter": 2.1, "slope_cm-1_per_GPa": 1.8, "kinetic_energy_and_motion": "Zn 73%, Zr 26%"}, {"frequency_cm-1": 121, "symmetry": "Eu", "allowed_in": "neither Raman nor infrared", "gruneisen_parameter": 1.9, "slope_cm-1_per_GPa": 1.6, "kinetic_energy_and_motion": "Zn 60%, Zr 39%"}, {"frequency_cm-1": 129, "symmetry": "T2g", "allowed_in": "Raman", "gruneisen_parameter": 1.6, "slope_cm-1_per_GPa": 1.4, "kinetic_energy_and_motion": "Zn 54%, Zr 46%"}, {"frequency_cm-1": 130, "symmetry": "T1g", "allowed_in": "neither Raman nor infrared", "gruneisen_parameter": 1.8, "slope_cm-1_per_GPa": 1.6, "kinetic_energy_and_motion": "Zn 70%, Zr 30%"}, {"frequency_cm-1": 133, "symmetry": "T1u", "allowed_in": "infrared", "gruneisen_parameter": 1.6, "slope_cm-1_per_GPa": 1.5, "kinetic_energy_and_motion": "Zn 69%, Zr 30%"}, {"frequency_cm-1": 143, "symmetry": "T2g", "allowed_in": "Raman", "gruneisen_parameter": 1.4, "slope_cm-1_per_GPa": 1.4, "kinetic_energy_and_motion": "Zr 68%, Zn 32%"}, {"frequency_cm-1": 145, "symmetry": "T1g", "allowed_in": "neither Raman nor infrared", "gruneisen_parameter": 2.5, "slope_cm-1_per_GPa": 2.6, "kinetic_energy_and_motion": "Zr 97%"}, {"frequency_cm-1": 145, "symmetry": "T2u", "allowed_in": "neither Raman nor infrared", "gruneisen_parameter": 1.0, "slope_cm-1_per_GPa": 1.0, "kinetic_energy_and_motion": "Zr 83%"}, {"frequency_cm-1": 151, "symmetry": "T1u", "allowed_in": "infrared", "gruneisen_parameter": 1.7, "slope_cm-1_per_GPa": 1.8, "kinetic_energy_and_motion": "Zn 71%, Zr 29%"}, {"frequency_cm-1": 157, "symmetry": "A2u", "allowed_in": "neither Raman nor infrared", "gruneisen_parameter": 2.2, "slope_cm-1_per_GPa": 2.4, "kinetic_energy_and_motion": "Zn 99%"}, {"frequency_cm-1": 160, "symmetry": "Eg", "allowed_in": "Raman", "gruneisen_parameter": 2.4, "slope_cm-1_per_GPa": 2.8, "kinetic_energy_and_motion": "Zn 95%"}, {"frequency_cm-1": 173, "symmetry": "T2u", "allowed_in": "neither Raman nor infrared", "gruneisen_parameter": 2.03, "slope_cm-1_per_GPa": 2.5, "kinetic_energy_and_motion": "Zn 90%"}, {"frequency_cm-1": 173, "symmetry": "T2g", "allowed_in": "Raman", "gruneisen_parameter": 2.19, "slope_cm-1_per_GPa": 2.7, "kinetic_energy_and_motion": "Zn 96%"}, {"frequency_cm-1": 175, "symmetry": "T1u", "allowed_in": "infrared", "gruneisen_parameter": 1.16, "slope_cm-1_per_GPa": 1.5, "kinetic_energy_and_motion": "Zr 59%, Zn 41%"}, {"frequency_cm-1": 179, "symmetry": "T1g", "allowed_in": "neither Raman nor infrared", "gruneisen_parameter": 1.6, "slope_cm-1_per_GPa": 2.0, "kinetic_energy_and_motion": "Zr 73%, Zn 27%"}, {"frequency_cm-1": 190, "symmetry": "A1g", "allowed_in": "Raman", "gruneisen_parameter": 2.33, "slope_cm-1_per_GPa": 3.2, "kinetic_energy_and_motion": "Zn 99%"}, {"frequency_cm-1": 192, "symmetry": "Eu", "allowed_in": "neither Raman nor infrared", "gruneisen_parameter": 2.3, "slope_cm-1_per_GPa": 3.2, "kinetic_energy_and_motion": "Zn 91%"}, {"frequency_cm-1": 194, "symmetry": "T1u", "allowed_in": "infrared", "gruneisen_parameter": 1.36, "slope_cm-1_per_GPa": 1.9, "kinetic_energy_and_motion": "Zr 89%"}, {"frequency_cm-1": 195, "symmetry": "A2u", "allowed_in": "neither Raman nor infrared", "gruneisen_parameter": 1.01, "slope_cm-1_per_GPa": 1.4, "kinetic_energy_and_motion": "Zr 97%"}, {"frequency_cm-1": 201, "symmetry": "T2g", "allowed_in": "Raman", "gruneisen_parameter": 1.49, "slope_cm-1_per_GPa": 2.1, "kinetic_energy_and_motion": "Zr 83%, Zn 17%"}, {"frequency_cm-1": 203, "symmetry": "A1g", "allowed_in": "Raman", "gruneisen_parameter": 1.33, "slope_cm-1_per_GPa": 1.9, "kinetic_energy_and_motion": "Zr 99%"}, {"frequency_cm-1": 204, "symmetry": "T2u", "allowed_in": "neither Raman nor infrared", "gruneisen_parameter": 1.45, "slope_cm-1_per_GPa": 2.1, "kinetic_energy_and_motion": "Zr 95%"}, {"frequency_cm-1": 221, "symmetry": "A2u", "allowed_in": "neither Raman nor infrared", "gruneisen_parameter": 2.0, "slope_cm-1_per_GPa": 3.2, "kinetic_energy_and_motion": "Zn 98%"}, {"frequency_cm-1": 221, "symmetry": "T1u", "allowed_in": "infrared", "gruneisen_parameter": 2.14, "slope_cm-1_per_GPa": 3.4, "kinetic_energy_and_motion": "Zn 98%"}, {"frequency_cm-1": 244, "symmetry": "T2g", "allowed_in": "Raman", "gruneisen_parameter": 1.72, "slope_cm-1_per_GPa": 3.0, "kinetic_energy_and_motion": "Zr 99%"}, {"frequency_cm-1": 454, "symmetry": "T2u", "allowed_in": "neither Raman nor infrared", "gruneisen_parameter": 1.89, "slope_cm-1_per_GPa": 6.2, "kinetic_energy_and_motion": "N 90%; stretches Zr–N"}, {"frequency_cm-1": 474, "symmetry": "T1u", "allowed_in": "infrared", "gruneisen_parameter": 1.57, "slope_cm-1_per_GPa": 5.3, "kinetic_energy_and_motion": "N 97%; stretches Zr–N"}, {"frequency_cm-1": 491, "symmetry": "T1u", "allowed_in": "infrared", "gruneisen_parameter": 1.62, "slope_cm-1_per_GPa": 5.7, "kinetic_energy_and_motion": "N 95%; stretches Zr–N"}, {"frequency_cm-1": 504, "symmetry": "Eu", "allowed_in": "neither Raman nor infrared", "gruneisen_parameter": 1.59, "slope_cm-1_per_GPa": 5.8, "kinetic_energy_and_motion": "N 98%; stretches Zr–N"}, {"frequency_cm-1": 537, "symmetry": "A2u", "allowed_in": "neither Raman nor infrared", "gruneisen_parameter": 1.43, "slope_cm-1_per_GPa": 5.5, "kinetic_energy_and_motion": "N 100%; stretches Zr–N"}], "bulk_modulus_GPa": 139}, "ground_state": {"method": "r²SCAN", "program": "dft", "energy_above_hull_meV_per_atom": 0, "magnetic_order": "none"}, "notes_on_the_results": {"notes": ["If it's really a metal, free electrons largely hide the infrared lines.", "A separate calculation of its harmonic spectrum, by frozen waves, found no imaginary mode at its own wavevectors."]}, "run_times": {"this_property": ["r²SCAN relaxation in a fixed cell, 3 runs (28 atoms, 6×6×6 k-mesh): from 18 s (2 steps) to 28 s (3 steps) on 16 vCPUs (AMD EPYC), summing to 73 s.", "r²SCAN DFPT Γ-point phonons with their ground state, 3 runs (28 atoms, 6×6×6 k-mesh): 57 to 66 min each on 16 vCPUs (AMD EPYC), summing to 3.1 h.", "Together these used 49 vCPU-hours."]}}